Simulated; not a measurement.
{"formula": "Mn2Pt9Sb", "space_group": "P4/mmm", "property": "altermagnetism and spin splitting", "method": {"name": "r²SCAN", "program": "dft", "known_error": "Its classing of a given order agreed with a second analysis for all 137 antiferromagnets in our tests, so it is as sure as the calculated order and structure."}, "notes": ["The values leave out spin–orbit coupling.", "The remaining notes are on the crystal's structure and ground state.", "r²SCAN can give a metal moments that are too large, or that the real one lacks, and can choose the wrong order."], "structure": {"cell": {"a": 3.946, "c": 11.966}, "sites": [["Mn", "2g", 0, 0, 0.3399], ["Pt", "1c", 0.5, 0.5, 0], ["Pt", "2e", 0, 0.5, 0.5], ["Pt", "2h", 0.5, 0.5, 0.3375], ["Pt", "4i", 0, 0.5, 0.176], ["Sb", "1a", 0, 0, 0]], "relaxed_in": "r²SCAN", "starting_structure": "a calculated one from the Alexandria database"}, "values": {"is_altermagnet": false, "largest_spin_moment_within_a_sphere_μB": 4.13}, "ground_state": {"method": "r²SCAN", "program": "dft", "energy_above_hull_meV_per_atom": 32, "magnetic_order": "antiferromagnetic"}, "notes_on_the_results": {"notes": ["In the calculated order, spins are parallel out to 7.89 Å, and opposed in all of the Mn–Mn pairs at 8.13 Å and in none at 8.77 Å. The real crystal's pattern can be another.", "It isn't an altermagnet, since a translation takes one spin's atoms to the other's, which makes the two spins' bands the same at every k-point. None of the orders that were searched is one."]}}